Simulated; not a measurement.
{"formula": "C10H8ClMnN3O2", "space_group": "P-1", "property": "effective masses", "method": {"name": "r²SCAN+rVV10 without spin–orbit coupling or phonons, as the bare bands' conductivity masses, averaged over each edge's carriers at 300 K", "program": "The DFT code and BoltzTraP2 26.3.1", "known_error": "We have no test on magnets or on bands as narrow as its electrons' and holes', whose masses depend strongly on the functional, and whose real carriers often hop as small polarons."}, "notes": ["A carrier's mass is the harmonic mean over directions.", "The distance to the next band is the least at one k-point, among the states within 0.1 eV of the edge.", "The moments are held in their order, which a real crystal may have lost at 300 K. Another order, even of nearly the same energy, can halve or double a heavy mass.", "Values are capped at 50 mₑ. A heavier mass is only rough, and the interpolation's noise can make it far too light.", "Coordinates of k are in the reciprocal axes of the conventional cell.", "The remaining notes are on the crystal's structure and ground state.", "Without a U, the gap in r²SCAN+rVV10 of a compound with moments on an open d shell can be several times too narrow.", "r²SCAN+rVV10 can choose the wrong magnetic order, or give one to a crystal that really has none."], "caution": "Some of these results are doubtful; see the notes after them.", "values": {"electron_mass_mₑ": 3.8, "electron_masses_by_direction_mₑ": {"at 16° from b": 1.8, "at 19° from the normal to the bc plane": 5.0, "at 6° from the normal to the ab plane": 20}, "electron_density_of_states_mass_mₑ": 4.0, "effective_density_of_conduction_states_at_300_K_per_cm3": 2e+20, "conduction_bottom_at": "zone-boundary point k = (0, 0.5, −0.5)", "distance_to_the_next_conduction_band_of_its_spin_eV": 0.31, "hole_mass_mₑ": "over 50", "hole_masses_by_direction_mₑ": {"at 11° from b": 28, "at 10° from a": "over 50", "at 4° from the normal to the ab plane": "over 50"}, "hole_density_of_states_mass_mₑ": 18, "effective_density_of_valence_states_at_300_K_per_cm3": 1.9e+21, "valence_top_at": "zone-boundary point k = (0.5, 0, −0.5)", "distance_to_the_next_valence_band_of_its_spin_eV": 0.26}, "structure": {"cell": {"a": 7.767, "b": 8.437, "c": 9.013, "alpha": 91.5, "beta": 103.46, "gamma": 109.88}, "sites": [["Mn", "2i", 0.057, 0.1976, 0.118], ["C", "2i", 0.0596, 0.2264, 0.4605], ["C", "2i", 0.092, 0.7184, 0.6183], ["C", "2i", 0.1057, 0.2237, 0.6188], ["C", "2i", 0.22, 0.6639, 0.5637], ["C", "2i", 0.2297, 0.4774, 0.0249], ["C", "2i", 0.2566, 0.175, 0.6858], ["C", "2i", 0.2995, 0.1327, 0.4363], ["C", "2i", 0.3306, 0.6287, 0.6929], ["C", "2i", 0.3388, 0.6431, 0.9725], ["C", "2i", 0.357, 0.1303, 0.5935], ["O", "2i", 0.0826, 0.371, 0.9368], ["O", "2i", 0.297, 0.4525, 0.1599], ["N", "2i", 0.1231, 0.7163, 0.7708], ["N", "2i", 0.1541, 0.1791, 0.3701], ["N", "2i", 0.2686, 0.6623, 0.8139], ["H", "2i", 0.0276, 0.2614, 0.6892], ["H", "2i", 0.23, 0.6494, 0.447], ["H", "2i", 0.2928, 0.1694, 0.8086], ["H", "2i", 0.3369, 0.7484, 0.0446], ["H", "2i", 0.37, 0.096, 0.3583], ["H", "2i", 0.4476, 0.5836, 0.7098], ["H", "2i", 0.4767, 0.0929, 0.6423], ["H", "2i", 0.4859, 0.6533, 0.9893], ["Cl", "2i", 0.2379, 0.0241, 0.055]], "relaxed_in": "r²SCAN+rVV10", "starting_structure": "a measured one from the Crystallography Open Database"}, "ground_state": {"method": "r²SCAN+rVV10", "program": "dft", "energy_above_hull_meV_per_atom": 226, "magnetic_order": "antiferromagnetic"}, "notes_on_the_results": {"notes": ["Holes, whose edge lies at the zone-boundary point k = (0.5, 0, −0.5): 27.7 mₑ at 11° from b, 120 at 10° from a and 350 at 4° from the normal to the ab plane, with a harmonic mean of 64. Their density-of-states mass, with all bands and valleys, is 17.7 mₑ. At the edge's own wavevector, the next band of its spin lies 0.34 eV lower. Among the states within 0.1 eV of the edge, that vertical distance falls to about 0.26 eV.", "HSE06 puts the valence top at Γ, so the holes' masses may differ from these.", "The gap of these bands, 1.94 eV, is well under HSE06's, 3.45, so their edges may be other states than the real ones, or have other shapes.", "The remaining notes are on the crystal's structure and ground state.", "Its volume ends 6% smaller than in the measured structure from which it began. The calculation leaves out thermal and zero-point expansion."]}, "run_times": {"this_property": ["r²SCAN+rVV10 single point with band energies, 5 runs (50 atoms, 80 k-points, spin-polarised): from 62 s (bands at 1 k-point) to 3.7 min (bands at 320 k-points) on 16 vCPUs (AMD EPYC), summing to 14 min.", "BoltzTraP2, band interpolation and Boltzmann transport (50 atoms, 8 bands, 324 irreducible k-points): 3 s on 4 vCPUs (Intel Xeon).", "Together these used 3.6 vCPU-hours."]}}